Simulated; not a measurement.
{"film": "amorphous Ga–Zn oxide (Ga:Zn = 1:2)", "defect": "an oxygen vacancy", "method": "Plane-wave PAW DFT in VASP 6.6.1, with the potentials In_d, Ga_d_GW, Zn, O and H, at 450 eV, in a periodic amorphous cell of about 72 metal atoms, made self-consistent at the one k-point (¼, ¼, ¼). Each run begins with a rough one in PBEsol, which in a charged cell gives a BRMIX warning, as it starts from neutral atoms. Every run is a single point at a structure that r²SCAN relaxed in our DFT code, in a cell that a learned potential had quenched. A defect's structure is a minimum from a search about one site. It needn't be the lowest there, nor its charge the stable one. The cell has one defect for about 100 O, and a uniform background cancels any charge. Its O are matched to the perfect film's by the least movement, which also names any vacant site, and a distance from the defect is from the nearest of that site and its H. r²SCAN and LAK are meta-GGAs, and HSE06 is a screened hybrid. A shift is a core electron's binding energy, as XPS sees it, less its element's mean in the perfect cell. An initial-state shift has no hole, and is that of the depth of r²SCAN's 1s level, for the metals too. A shift with the hole comes from the cost in total energy of taking an electron from one atom's O 1s, In 3d, Ga 2p or Zn 2p shell and out of the cell, while the valence electrons relax, without spin, and the atoms and the other core electrons are held. That cost less the 1s level's depth is set against its mean over eight O, or two atoms of that metal, drawn at random from the perfect cell, and the difference is added to the initial-state shift. A defect's cell is aligned with the perfect one on the levels of the half of the atoms that lie furthest from the defect. The atoms described are any hydroxyl's O, the nearest metal to any H on metal and, where electrons are trapped, the nearby metal or pair of metals whose spheres gain most s electrons in r²SCAN. Beside an H, those must also match the metals that hold the electrons in our DFT code. If that leaves no O or no metal, the most changed one is added, which is that within 4 Å whose 1s level the defect moves most, up or down. In, Ga and Zn count as bonded to O within 2.65, 2.35 and 2.5 Å, and to H within 2.45, 2.2 and 2.25, and H to O within 1.3.", "film's_making": "The film is modelled by 7 cubic, periodic and stoichiometric cells of 156 atoms, with no surface and no hydrogen of their own. A learned potential cooled each from a melt, at 30 K/ps from 1,900 to 700 K, at no pressure. Most compositions were cooled more slowly, but those like this one then tend to crystallise. 1 more of this film's cells was dropped for beginning to crystallise. r²SCAN relaxed the cells to zero pressure, though a cube keeps a shear stress of about 1 GPa, and aged them: it put a vacancy (neutral, and +2) or a proton at each O, or a hydride beside each metal atom, relaxed, undid that and relaxed again, and kept any form that was over 0.04 eV lower with no O–O or metal–metal bond. A wider search can still find lower ones. A sputtered or ALD film isn't made so, and its structure may differ.", "known_errors": "An initial-state shift can have the wrong sign beside a defect: in our first 450 or so defects, r²SCAN's hole added 0.4 to 1.0 eV at a hydroxyl, and took 0.3 to 1.0 eV from a metal with trapped electrons, 0.2 ± 0.1 from a hydride's metal and 0.1 ± 0.2 from an O beside a vacancy. Beside a charged defect that was alone, with no free carriers, the shifts would be roughly 0.2 eV higher for each positive charge and lower for each negative one, which can be 100% of them, and that isn't added. The few drawn atoms leave the zero of the shifts with a hole unsure by about 0.04 eV, or 8% of a shift of 0.5 eV. In five defects' cells, a cutoff of 600 eV or four k-points moved r²SCAN's shifts by at most 0.01 eV, or 2% of their mean size. Between gases, such shifts were within about 5% of those of PySCF with all electrons, though each metal had only two or three gases. No larger cell was tried, and no second code has repeated a film.", "lab_check": "Against hydroxyls' measured O 1s shifts in eight crystalline hydroxides and oxyhydroxides, r²SCAN's were 14% (0.16 eV) off on average, mostly too small, which passes our bar of 25%. LAK's and HSE06's were 12% off. In amorphous InGaZnO₄, ZnGa₂O₄ and ZnAl₂O₄, seven separations of O 1s from a metal's line, less the same in that metal's own oxide, were 92% (0.23 eV) off in r²SCAN, which misses that bar, though the sources themselves scatter by 0.1 to 0.3 eV. The shifts of metal–metal bonds in GaSe and InSe had the right sign and were 33% too small, but are too few for a test. No shift at a vacancy or a hydride was checked.", "series": "XPS shifts: oxygen vacancies in amorphous Ga–Zn oxide (Ga:Zn = 1:2)", "cell": {"name": "cell 3, site 96", "atoms_with_no_defect": "Ga24 Zn48 O84", "side_Å": 12.61, "film's_density_g/cm³": 5.14}, "charge": "+2", "metals_about_the_vacant_site_in_the_perfect_film": "GaZn3", "atoms_within_4_Å_of_the_defect_or_described_below,_by_their_numbers_in_this_cell,_xyz_in_Å": "the vacant site: 0.00 0.00 0.00; Zn 37: -0.25 -1.55 1.43; Zn 35: -2.26 0.11 -0.29; Zn 56: -0.16 2.38 0.81; O 122: -1.79 1.98 0.08; O 97: -2.18 -1.60 0.75; O 78: -1.87 -0.23 -2.14; O 89: 1.09 -0.38 -2.67; O 115: 0.16 -0.61 2.92; Ga 8: -0.53 -1.25 -2.81; O 126: 0.01 -3.13 0.52; O 81: 1.66 2.72 0.32; Zn 27: 2.60 -1.02 -1.75; O 136: 0.16 -2.92 -2.29; Zn 46: 3.33 1.71 0.36; O 105: 0.33 2.65 2.68; O 132: 3.54 0.66 -1.29; Zn 55: -1.94 -3.32 -0.46; Zn 33: 1.39 -3.54 -0.75; Zn 60: 0.84 0.93 3.71", "about_this_form": ["The film doesn't go back once this defect is undone, so its changes include a lasting rearrangement."], "atoms": [{"line": "O 1s of atom 97", "is": "the most changed O within 4 Å", "neighbours_(and_how_many_O_each_metal_has)": "Ga at 1.89 Å (4 O), Zn at 2.00 Å (4 O), Zn at 2.04 Å (3 O), Zn at 2.11 Å (5 O)", "from_the_defect_Å": 2.8, "in_the_perfect_film": "Ga at 1.85 Å (4 O), Zn at 2.07 Å (5 O), Zn at 2.09 Å (4 O), Zn at 2.31 Å (5 O)", "moved_from_there_Å": 0.24, "initial-state_shift_in_r²SCAN_eV": 0.41, "of_which_the_change_from_the_perfect_film_eV": 0.71, "shift_with_the_hole_eV": {"r²SCAN": 0.18, "LAK": 0.16, "HSE06": 0.2}}, {"line": "Zn 2p of atom 37", "is": "the most changed metal within 4 Å", "neighbours": "O at 1.81, 1.84 and 2.04 Å; nearest metal Zn at 2.79 Å", "from_the_defect_Å": 2.12, "in_the_perfect_film": "O at 1.87, 1.92, 1.95 and 2.09 Å; nearest metal Zn at 2.95 Å", "moved_from_there_Å": 0.26, "initial-state_shift_in_r²SCAN_eV": 1.01, "of_which_the_change_from_the_perfect_film_eV": 1.53, "shift_with_the_hole_eV": {"r²SCAN": 0.74, "LAK": 0.74, "HSE06": 0.8}}], "other_atoms_within_4_Å": {"columns": "the atom (and its neighbours), its distance from the defect in Å, its initial-state shift in r²SCAN, and the change in that from the perfect film, in eV", "rows": ["Zn 35 (4 O, was 5 O) 2.28 0.10 0.27", "Zn 56 (3 O, was 4 O) 2.52 0.72 0.84", "O 122 (Zn4) 2.67 -0.01 0.33", "O 78 (GaZn2) 2.86 0.01 0.27", "O 89 (GaZn2, was GaZn3) 2.91 -0.35 0.31", "O 115 (Zn3) 2.99 0.03 0.52", "Ga 8 (4 O) 3.12 0.25 0.42", "O 126 (Zn4) 3.17 -0.07 0.53", "O 81 (GaZn3) 3.20 0.22 0.18", "Zn 27 (4 O, was 5 O) 3.29 0.36 0.33", "O 136 (Ga2Zn2, was GaZn3) 3.72 0.06 0.02", "Zn 46 (4 O) 3.76 -0.22 0.20", "O 105 (GaZn3) 3.79 0.49 0.21", "O 132 (GaZn3) 3.82 0.20 0.57", "Zn 55 (5 O) 3.87 0.43 0.34", "Zn 33 (4 O) 3.87 -0.37 0.17", "Zn 60 (4 O) 3.92 0.21 0.18"]}, "initial-state_shifts_in_r²SCAN_of_the_cell's_83_O": {"mean_change_from_the_perfect_film_of_the_10_within_4_Å_eV": 0.36, "greatest_eV": {"here": 1.02, "at_the_same_sites_in_the_perfect_film": 0.91}, "number_over_+0.8_eV": {"here": 3, "at_the_same_sites_in_the_perfect_film": 3}}, "rough_addition_to_the_shifts_beside_the_defect_if_it_were_alone,_with_no_background_or_free_carriers,_as_a_point_charge_in_the_film's_calculated_static_permittivity_eV": 0.5, "mean_seconds_for_one_hole_on_16_vCPUs,_with_the_last_two_starting_from_r²SCAN's_orbitals": {"the start in PBEsol": 259, "r²SCAN": 274, "LAK": 290, "HSE06": 2574}, "run_times": ["r²SCAN ground state, with core levels and field gradients, in VASP, 2 runs (155 to 156 atoms): 346 to 485 s each on 16 vCPUs (AMD EPYC, Intel Xeon).", "single points with a core hole in r²SCAN, then LAK, then HSE06, in VASP, 2 runs (155 atoms): 2,564 to 4,234 s each on 16 vCPUs (AMD EPYC, Intel Xeon).", "LAK ground state, with core levels and field gradients, in VASP (155 atoms): 523 s on 16 vCPUs (Intel Xeon).", "HSE06 ground state, with core levels and field gradients, in VASP (155 atoms): 2,659 s on 16 vCPUs (AMD EPYC)."]}